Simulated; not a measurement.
{"series": "Knocking S, kicked with any ligands of its own, off a monolayer of MoS₂, along the normal, after a modification (S replaced by 2 O)", "what_changes": "the coverage, and with it the site", "about": "These values are gathered from the members' own records, and the series may have further members that aren't given here. A pair of members is compared in the methods that have both. The methods disagree on it if two put it in opposite orders, each by more than any stated margin, and it's otherwise too close to tell if one is within that margin. Signs are counted likewise. A percentage is null where the mean size is within the margin. Agreement between methods doesn't show that they're right.", "quantities": [{"quantity": "the least kick that takes it off, in eV", "methods_and_checks": [{"for": ["none: S from atom 33, with 3 bonds to Mo"], "about": "Molecular dynamics in r²SCAN in VASP, on few k-points, with each threshold found to within 3%. Where surfaces are compared, each has one site, chosen for its few bonds to the host, and beside a foreign atom if any is. It needn't be the easiest site. A group's atoms all get the same velocity, and the threshold for a recoil of just one of them could be quite different. A sample was searched again in other functionals. Three thresholds in r²SCAN were checked against electron-beam damage. A threshold's largest part is the energy to free an atom, which was checked by 24 elements' cohesive energies, without zero-point or spin–orbit terms. In r²SCAN those are a mean of 0.36 eV (6%) off, and the differences between elements 0.51 eV (25%), of which 94% have the right sign. Those differences miss the mark of 20% that was set beforehand. The three thresholds meet theirs, which counts as a pass for a compound's bare sheet, though only one of them is such a sheet."}, {"for": ["4 in the cell, or 2.9 per nm²: SO from atom 40, with 2 bonds to O", "8 in the cell, or 5.7 per nm²: SO₂ from atom 24, with 2 bonds to O"], "about": "Molecular dynamics in r²SCAN in VASP, on few k-points, with each threshold found to within 3%. Where surfaces are compared, each has one site, chosen for its few bonds to the host, and beside a foreign atom if any is. It needn't be the easiest site. A group's atoms all get the same velocity, and the threshold for a recoil of just one of them could be quite different. A sample was searched again in other functionals. Three thresholds in r²SCAN were checked against electron-beam damage. A threshold's largest part is the energy to free an atom, which was checked by 24 elements' cohesive energies, without zero-point or spin–orbit terms. In r²SCAN those are a mean of 0.36 eV (6%) off, and the differences between elements 0.51 eV (25%), of which 94% have the right sign. The three thresholds meet the marks that were set beforehand, and those differences miss theirs, of 20%. Neither check has a surface of this sort, so it's unchecked."}], "members": [{"member": "none: S from atom 33, with 3 bonds to Mo", "r²SCAN": 6.35}, {"member": "4 in the cell, or 2.9 per nm²: SO from atom 40, with 2 bonds to O", "note": "SO₂ leaves. Its own record lists doubts.", "r²SCAN": 2.41}, {"member": "8 in the cell, or 5.7 per nm²: SO₂ from atom 24, with 2 bonds to O", "note": "SO₃ leaves. Its own record lists doubts.", "r²SCAN": 1.65}]}, {"quantity": "the frozen removal energy, in eV", "methods_and_checks": ["In VASP, on few k-points. The energy to take the kicked atoms far away with every atom frozen, theirs and the slab's, as single points on the r²SCAN structure. The slab and the free atoms are each neutral, and each the lowest that a few starting spins led to. The other methods start from r²SCAN's electronic states, and only rVV10 has long-range dispersion. Nothing relaxes, so it's more than a desorption energy. It can't be measured."], "members": [{"member": "none: S from atom 33, with 3 bonds to Mo", "r²SCAN": 6.03, "r²SCAN+rVV10": 6.25, "PBEsol": 6.65, "RPBE": 5.38, "HSE06": 6.08}, {"member": "4 in the cell, or 2.9 per nm²: SO from atom 40, with 2 bonds to O", "note": "Its own record lists doubts.", "r²SCAN": 3.53, "r²SCAN+rVV10": 3.75, "PBEsol": 3.66, "RPBE": 2.49, "HSE06": 4.2}, {"member": "8 in the cell, or 5.7 per nm²: SO₂ from atom 24, with 2 bonds to O", "note": "Its own record lists doubts.", "r²SCAN": 4.01, "r²SCAN+rVV10": 4.27, "PBEsol": 4.01, "RPBE": 2.72, "HSE06": 4.49}], "agreement": {"margin": 0.1, "all methods": {"on_each_member's_sign": {"agree": 3, "disagree": 0}, "on_each_pair's_order": {"agree": 3, "disagree": 0}}, "r²SCAN+rVV10 against r²SCAN": {"on_each_member's_sign": {"agree": 3, "disagree": 0}, "on_each_pair's_order": {"agree": 3, "disagree": 0}, "mean_difference": 0.233, "mean_absolute_difference_as_percent_of_the_mean_size": 5.2, "mean_absolute_difference_in_changes_between_members_as_percent_of_their_mean_size": 1.6}, "PBEsol against r²SCAN": {"on_each_member's_sign": {"agree": 3, "disagree": 0}, "on_each_pair's_order": {"agree": 3, "disagree": 0}, "mean_difference": 0.25, "mean_absolute_difference_as_percent_of_the_mean_size": 5.5, "mean_absolute_difference_in_changes_between_members_as_percent_of_their_mean_size": 24.8}, "RPBE against r²SCAN": {"on_each_member's_sign": {"agree": 3, "disagree": 0}, "on_each_pair's_order": {"agree": 3, "disagree": 0}, "mean_difference": -0.993, "mean_absolute_difference_as_percent_of_the_mean_size": 22.0, "mean_absolute_difference_in_changes_between_members_as_percent_of_their_mean_size": 25.6}, "HSE06 against r²SCAN": {"on_each_member's_sign": {"agree": 3, "disagree": 0}, "on_each_pair's_order": {"agree": 3, "disagree": 0}, "mean_difference": 0.4, "mean_absolute_difference_as_percent_of_the_mean_size": 8.8, "mean_absolute_difference_in_changes_between_members_as_percent_of_their_mean_size": 24.8}}}]}